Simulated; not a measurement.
{"title": "A matched pair for the selective deposition of Ru: RuO₄, with iPrOH as the inhibitor, on Ru(0001) and on SiOCH", "precursor": "RuO₄ [ruthenium tetroxide]", "inhibitor": "iPrOH [isopropanol]", "co-reactant": "H₂ [hydrogen]", "series": ["Selective deposition: RuO₄ [ruthenium tetroxide], after each inhibitor, on two surfaces. The first is bare Ru(0001), and the second is methylated amorphous SiO₂ (a model of SiOCH), with 2.8 Si–CH₃ and 1.4 OH per nm²"], "method": "Plane-wave PAW DFT, on periodic slabs. Learned potentials quenched any glass and proposed the poses and paths, and r²SCAN+rVV10 refined the lowest, so it gives the structures, bond lengths and charges. The other functionals' energies are single points on those structures, with hybrids only where the slab has a gap. A lower pose or path may exist, and only a few sorts of first reaction were searched. On a layer those were up to three sorts at what is left of the surface, and one attack on the inhibitor.", "known_errors": "Such calculations failed our test of whether they predict a measured selectivity. A kinetic rule, which we fixed beforehand, turned their energies into a call of growth on one surface, on the other, or with no selectivity. It was right for 22 of 50 published cases (44%), where always saying “no selectivity” is right for 25. Of the 25 selective cases it got 6 and had 3 backwards, and it called 9 of the other 25 selective. Where all the functionals agreed it was right for 19 of 38. On 24 further cases it got 11, as does that same guess. This tests the slabs, the energies and that rule together, and says nothing of any one energy's accuracy. The simpler comparisons of rates that are given here weren't tested themselves, and neither they nor the methods' agreement should be read as a forecast of whether or where a film grows. Each surface is one small, ideal patch, which is taken to stay as it is. A rate is that of the most reactive site that was found, however scarce, so a face with few such sites can seem as reactive as one with many. Steps, grain boundaries, dirt, later reactions, the precursor's decomposition in the gas and the growth of nuclei are left out, so a ratio of first steps' rates isn't a film's selectivity. This method's transition states missed our check against measurements: r²SCAN+rVV10 put 18 of 19, mostly of small molecules on silicon and metals, lower against the gas than experiments do, and was off by 0.38 eV on average (76% of their mean size, or 3.7 decades in a rate at 250 °C), and rev-vdW-DF2 by 0.30 eV (59%). A second check judged r²SCAN+rVV10's mean errors by pass marks that we fixed beforehand. Its measurements are mostly of small molecules, and its desorptions mostly of weakly bound ones, near 200 K. The 55 free-energy barriers to desorption from metals were 22% off, mostly too high, which passes, but is no better than guessing one value for all (rev-vdW-DF2 was 30% off, mostly too low, and misses). Without Au and Ag r²SCAN+rVV10's error is 32%, which would miss. The 31 on bare oxides and graphite were 18% off, which passes (rev-vdW-DF2 was 29% off, and misses). The 20 prefactors of desorption were 1.5 decades off, mostly too high, which only just passes, but is no better than guessing one value for all. The 16 free-energy barriers to a first reaction on metals were 26% off, mostly too low, which misses (rev-vdW-DF2 was 26% off, mostly too low, and misses). The 14 free-energy barriers to a layer's decomposition on metals were 51% off, mostly too high, which misses, and is no better than guessing one value for all (rev-vdW-DF2 was 50% off, and misses). The worst was four times too high, in a perfect layer that left its fragments no free site, and 3 more layers gave no value. The 10 chances that a precursor reacts at a collision were 4.2 decades off, too high in 8, which misses, and is no better than guessing one value for all (rev-vdW-DF2 was 4.0 decades off, too high in 8, and misses). About half of those references are our estimates from the dose that saturates a face, whereas the calculation is for its best site. The 12 chances that H₂ or CH₄ reacts at a collision with a metal were 1.6 decades off, too high in 12, which passes (rev-vdW-DF2 was 1.0 decades off, too high in 10, and passes). The 43 full layers' densities were 27% off, which misses. On metals the outcome was right for 42 of 43 molecules that react on heating, and 18 of 27 that leave whole, which misses. Another 5 of its slowest cases hadn't ended. No rate was checked for a precursor of Mo, Ru or Hf, on a native oxide, or for any precursor on a layer. The SiOCH slab may not be in its lowest form. ", "definitions": "Energies are electronic ones, in eV, with no zero-point term. A binding energy, a top and a reaction energy count from the surface and the molecule apart, and are negative where they lie lower. A reaction's top is its highest saddle, or what stands in for one, and its products may lie higher still. Its barrier is that top above the whole molecule's bound state, as it's given. No barrier was searched between that state and the gas or a path's start, so the desorption barrier is taken as the binding's size. A reaction's values are those of the site where its path was followed, and its product may lie lower at another. A table of the fastest reaction's rates takes each method's own fastest at each temperature. But on a layer each reaction's way in from the gas was followed too, and gives the top where it's the harder step. A layer's loss counts from the intact layer, with any co-reactant apart. It's that of one of the better-held molecules, so a weaker one may go sooner, and the last ones later. A method that has no value for it is given r²SCAN+rVV10's in the fates. Those and the uptakes are a freshly dosed layer's, before any co-reactant. A star marks what is bound to the surface, and ·H a molecule or ligand that has taken up a hydrogen.", "rates": {"about": "Rates are by transition-state theory, from each named method's energies on r²SCAN+rVV10's structures, with a value for each temperature. The spread is the range of the methods' logarithms. rev-vdW-DF2 and optB88-vdW are close kin, so their agreement shows little. Gases are ideal, with their translation, rigid rotation, symmetry number and spin. Calculated vibrations are r²SCAN+rVV10's harmonic ones, of the whole molecule and of the surface's light atoms that it engages. A small imaginary one counts as real, and any under 50 cm⁻¹ is raised to that. Vibrations from the clean face are r²SCAN+rVV10's harmonic ones for the same sort of state without the inhibitor, so they leave out any entropy that crowding takes. Estimated vibrations come from a rule of ours, which turns a gas's rigid motions into soft vibrations and is fitted to calculated ones, so their prefactors are only typical ones. On 919 calculated states, most of them outside that fit, it misses the free energy's thermal part by 12% on average (about 13-fold in a rate at 280 °C), and by far more with bulky ligands, so it's shifted to match a like calculated state where there is one. Every site is taken to cover 0.2 nm², to match the calculated one, to ignore its neighbours and to trap each molecule that strikes it while it's empty. Desorption follows from that by detailed balance. “At once” marks a constant over kT/h, about 10¹³ s⁻¹, where this theory fails and no spread is given. A reaction's rate is how fast an unreacted site is converted for good, if that were its only reaction. A product can fall back until its by-product leaves, or until a further step uses it up, which is assumed to take a second. Only the time that a site spends unreacted is counted, so a rate can exceed that step's. A reaction with no barrier, whose product lies below the bound molecule, is taken straight from the gas, with no wait as that molecule, so its rate is an upper limit. A layer's group that leaves as a molecule counts as lost only once it's in the gas. An H atom that splits off an arriving molecule on a metal is assumed not to return. The rate includes the wait for a molecule, so it can't exceed the collisions, and methods that all reach that limit may still differ on the barrier. Tunnelling, other conformers and a weakly bound molecule's free gliding are left out, so the spread isn't the whole error. These are single steps on an ideal face, and not rates of growth.", "celsius": [150, 250, 350], "pressures_Pa": {"precursor": 10, "inhibitor": 100, "co-reactant": 100}}, "surfaces": {"Ru(0001)": {"is": "bare Ru(0001)", "work_function_eV": {"r²SCAN+rVV10": 5.15}}, "SiOCH": {"is": "methylated amorphous SiO₂ (a model of SiOCH), with 2.8 Si–CH₃ and 1.4 OH per nm²", "note": "This is one patch of 1.5 nm² of one glass, whose sites differ from each other and from other patches'. It has strained small rings, and hollows about 5 Å deep. Its methyls are all on top, where a real low-k film also has them inside, and often pores.", "slab's_band_edges_from_the_vacuum_eV": {"r²SCAN+rVV10": {"highest_filled": -7.73, "lowest_empty": -1.43}, "HSE06-D3(BJ)": {"highest_filled": -8.57, "lowest_empty": -1.24}}}}, "precursor_on_the_clean_surfaces": {"Ru(0001)": {"cell": "1.01 nm², 64 atoms before the gas, 3×3 k-points and 540 eV", "doubts": ["Some of these results are doubtful; see the notes after them."], "whole_molecule": {"held_by": "9 bonds between its O and the face's Ru and 1 bond between its Ru and the face's Ru", "shortest_distances_Å": {"its O to the face's Ru": 2.13, "its Ru to the face's Ru": 2.78}, "its_most_stretched_bond": "Ru–O, by 17%", "bader_charge_of_the_bound_molecule_e": -1.9, "binding_energy_eV": {"r²SCAN+rVV10": -4.76, "rev-vdW-DF2": -4.09, "optB88-vdW": -4.15, "spread": "0.67 eV (14%)"}, "vibrations": "calculated", "desorption": {"log10_prefactor_per_second_at_250_C": 16.8, "log10_rate_constant_per_second": {"r²SCAN+rVV10": [-39.2, -28.5, -21.2], "rev-vdW-DF2": [-31.1, -21.9, -15.7], "optB88-vdW": [-31.9, -22.5, -16.2], "spread": [8.1, 6.6, 5.5]}}}, "fastest_reaction_by_r²SCAN+rVV10_at_250_C": {"equation": "RuO₄ → RuO₃* + O*", "doubts": ["Some of these results are doubtful; see the notes after them."], "sort": "scission of its Ru–O bond", "lengths_at_its_top_Å": {"Ru–O, parting": 2.31}, "bader_charge_of_the_gas's_atoms_at_its_end_e": -2.4, "barrier_eV": "Its top lies below the bound state that is given.", "top_eV": {"r²SCAN+rVV10": -5.26, "rev-vdW-DF2": -4.54, "optB88-vdW": -4.56, "spread": "0.72 eV (14%)"}, "reaction_energy_eV": {"r²SCAN+rVV10": -5.64, "rev-vdW-DF2": -4.83, "optB88-vdW": -4.86, "spread": "0.81 eV (14%)"}, "vibrations": "calculated", "notes_on_the_results": {"doubts": ["One of its bonds parts where no saddle was located, so its saddle is that of another stage.", "Its reaction energy is that of a lower form of the product, to which no way was calculated."]}}, "log10_rate_of_the_fastest_reaction_per_site_per_second": {"r²SCAN+rVV10": [4.3, 4.3, 4.2], "rev-vdW-DF2": [4.3, 4.3, 4.2], "optB88-vdW": [4.3, 4.3, 4.2], "spread": [0.0, 0.0, 0.0]}, "notes_on_the_results": {"doubts": ["The search for poses also met a reacted state (RuO₄ → RuO₂* + O* + O*) at about -6.7 eV in r²SCAN+rVV10, below the bound molecule and every product on the surface that is given. No path to it is given, so the molecule may be held more firmly than these values and rates suggest.", "One of its paths starts from a minimum at about -5.3 eV in r²SCAN+rVV10, which lies below the bound molecule but wasn't counted as whole. A molecule that settles there is held more firmly, and may face higher barriers, than is given."]}}, "SiOCH": {"cell": "1.45 nm², 109 atoms before the gas, 1×1 k-points and 540 eV", "doubts": ["Some of these results are doubtful; see the notes after them."], "whole_molecule": {"held_by": "1 hydrogen bond between its O and the face's H", "shortest_distances_Å": {"its O to the face's H": 2.04}, "bader_charge_of_the_bound_molecule_e": -0.03, "binding_energy_eV": {"r²SCAN+rVV10": -0.6, "rev-vdW-DF2": -0.48, "optB88-vdW": -0.69, "HSE06-D3(BJ)": -0.7, "ωB97M-V": -0.58, "spread": "0.22 eV (37%)"}, "vibrations": "calculated", "desorption": {"log10_prefactor_per_second_at_250_C": 15.4, "log10_rate_constant_per_second": {"r²SCAN+rVV10": [9.5, 10.7, 11.4], "rev-vdW-DF2": [11.0, 11.9, 12.5], "optB88-vdW": [8.5, 9.8, 10.7], "HSE06-D3(BJ)": [8.4, 9.8, 10.6], "ωB97M-V": [9.8, 10.9, 11.6], "spread": [2.6, 2.1, 1.9]}}}, "fastest_reaction_by_r²SCAN+rVV10_at_250_C": {"equation": "C–H* + RuO₄ → C–(RuO₄·H)*", "doubts": ["Some of these results are doubtful; see the notes after them."], "sort": "addition of the face's C–H to two of its oxo ligands", "lengths_at_its_top_Å": {"C–H, parting": 1.49, "H–O, forming": 1.12, "O–C, forming": 2.27}, "bader_charge_of_the_gas's_atoms_at_its_end_e": -1.21, "barrier_eV": {"r²SCAN+rVV10": 1.39, "rev-vdW-DF2": 1.3, "optB88-vdW": 1.37, "HSE06-D3(BJ)": 1.3, "ωB97M-V": 1.37, "spread": "0.09 eV (6%)"}, "top_eV": {"r²SCAN+rVV10": 0.78, "rev-vdW-DF2": 0.83, "optB88-vdW": 0.68, "HSE06-D3(BJ)": 0.6, "ωB97M-V": 0.79, "spread": "0.23 eV (29%)"}, "reaction_energy_eV": {"r²SCAN+rVV10": -1.36, "rev-vdW-DF2": -1.07, "optB88-vdW": -1.23, "HSE06-D3(BJ)": -2.16, "ωB97M-V": -2.54, "spread": "1.47 eV (108%)"}, "vibrations": "calculated", "log10_prefactor_per_second_at_250_C": 11.5, "notes_on_the_results": {"doubts": ["Its reaction energy is that of a lower form of the product, to which no way was calculated."]}}, "log10_rate_of_the_fastest_reaction_per_site_per_second": {"r²SCAN+rVV10": [-8.9, -7.2, -6.0], "rev-vdW-DF2": [-9.5, -7.7, -6.4], "optB88-vdW": [-7.7, -6.3, -5.2], "HSE06-D3(BJ)": [-6.7, -5.4, -4.5], "ωB97M-V": [-9.0, -7.3, -6.1], "spread": [2.8, 2.3, 1.9]}, "other_reactions": [{"equation": "O–H* + RuO₄ → O–RuO₃(OH)*", "r²SCAN+rVV10": {"top_eV": 0.74, "reaction_energy_eV": 0.54}, "notes_on_the_results": {"doubts": ["At 250 °C its product mostly falls back."]}}], "notes_on_the_results": {"doubts": ["The search for poses also met a reacted state at about -1.7 eV in r²SCAN+rVV10, below the bound molecule and every product on the surface that is given. No path to it is given, so the molecule may be held more firmly than these values and rates suggest."]}}}, "inhibitor_on_the_clean_surfaces": {"Ru(0001)": {"cell": "1.01 nm², 64 atoms before the gas, 3×3 k-points and 540 eV", "whole_molecule": {"held_by": "1 bond between its O and the face's Ru", "shortest_distances_Å": {"its O to the face's Ru": 2.24}, "bader_charge_of_the_bound_molecule_e": 0.02, "binding_energy_eV": {"r²SCAN+rVV10": -1.09, "rev-vdW-DF2": -0.89, "optB88-vdW": -0.94, "spread": "0.20 eV (18%)"}, "vibrations": "calculated", "desorption": {"log10_prefactor_per_second_at_250_C": 16.6, "log10_rate_constant_per_second": {"r²SCAN+rVV10": [4.5, 6.8, 8.4], "rev-vdW-DF2": [6.9, 8.8, 10.0], "optB88-vdW": [6.3, 8.3, 9.6], "spread": [2.4, 2.0, 1.6]}}}, "fastest_reaction_by_r²SCAN+rVV10_at_250_C": {"equation": "iPrOH → OiPr* + H*, by O–H scission", "sort": "scission of its O–H bond", "lengths_at_its_top_Å": {"O–H, parting": 1.42}, "bader_charge_of_the_gas's_atoms_at_its_end_e": -0.78, "barrier_eV": {"r²SCAN+rVV10": 0.75, "rev-vdW-DF2": 0.7, "optB88-vdW": 0.76, "spread": "0.06 eV (8%)"}, "top_eV": {"r²SCAN+rVV10": -0.34, "rev-vdW-DF2": -0.19, "optB88-vdW": -0.18, "spread": "0.16 eV (47%)"}, "vibrations": "calculated and estimated", "log10_prefactor_per_second_at_250_C": 12.7}, "log10_rate_of_the_fastest_reaction_per_site_per_second": {"r²SCAN+rVV10": [5.5, 5.4, 5.2], "rev-vdW-DF2": [5.3, 4.8, 4.3], "optB88-vdW": [5.2, 4.7, 4.2], "spread": [0.3, 0.7, 1.0]}, "other_reactions": [{"equation": "iPrOH → C₃H₇O* + H*, by C–H scission", "doubts": ["Some of these results are doubtful; see the notes after them."], "r²SCAN+rVV10": {"top_eV": -0.49}, "notes_on_the_results": {"doubts": ["Its reaction energy is that of a lower form of the product, to which no way was calculated."]}}]}, "SiOCH": {"cell": "1.45 nm², 109 atoms before the gas, 1×1 k-points and 540 eV", "whole_molecule": {"held_by": "1 hydrogen bond between its O and the face's H and 1 hydrogen bond between its H and the face's O", "shortest_distances_Å": {"its O to the face's H": 1.7, "its H to the face's O": 2.22}, "bader_charge_of_the_bound_molecule_e": 0.03, "binding_energy_eV": {"r²SCAN+rVV10": -0.84, "rev-vdW-DF2": -0.79, "optB88-vdW": -0.96, "HSE06-D3(BJ)": -0.85, "ωB97M-V": -0.86, "spread": "0.17 eV (20%)"}, "vibrations": "calculated", "desorption": {"log10_prefactor_per_second_at_250_C": 17.0, "log10_rate_constant_per_second": {"r²SCAN+rVV10": [8.3, 10.0, 11.1], "rev-vdW-DF2": [8.9, 10.5, 11.5], "optB88-vdW": [6.9, 8.8, 10.1], "HSE06-D3(BJ)": [8.2, 9.9, 11.0], "ωB97M-V": [8.1, 9.9, 11.0], "spread": [2.0, 1.7, 1.4]}}}, "fastest_reaction_by_r²SCAN+rVV10_at_250_C": {"equation": "OH* + iPrOH → OiPr* + H₂O", "sort": "condensation of its O–H with the face's O–H group", "lengths_at_its_top_Å": {"O–H, parting": 1.13, "Si–O, parting": 1.87, "H–O, forming": 1.31, "Si–O, forming": 1.79}, "barrier_eV": {"r²SCAN+rVV10": 1.34, "rev-vdW-DF2": 1.33, "optB88-vdW": 1.35, "HSE06-D3(BJ)": 1.42, "ωB97M-V": 1.4, "spread": "0.09 eV (7%)"}, "top_eV": {"r²SCAN+rVV10": 0.49, "rev-vdW-DF2": 0.54, "optB88-vdW": 0.39, "HSE06-D3(BJ)": 0.58, "ωB97M-V": 0.55, "spread": "0.19 eV (39%)"}, "reaction_energy_with_the_by_product_in_the_gas_eV": {"r²SCAN+rVV10": -0.27, "rev-vdW-DF2": -0.27, "optB88-vdW": -0.39, "HSE06-D3(BJ)": -0.32, "ωB97M-V": -0.33, "spread": "0.12 eV (44%)"}, "desorption_barrier_of_the_by_product_eV": {"r²SCAN+rVV10": 0.29, "rev-vdW-DF2": 0.24, "optB88-vdW": 0.3, "HSE06-D3(BJ)": 0.25, "ωB97M-V": 0.27, "spread": "0.06 eV (21%)"}, "vibrations": "calculated", "log10_prefactor_per_second_at_250_C": 11.5}, "log10_rate_of_the_fastest_reaction_per_site_per_second": {"r²SCAN+rVV10": [-6.2, -5.1, -4.3], "rev-vdW-DF2": [-6.8, -5.5, -4.7], "optB88-vdW": [-5.1, -4.1, -3.5], "HSE06-D3(BJ)": [-7.2, -5.9, -5.0], "ωB97M-V": [-6.9, -5.6, -4.7], "spread": [2.1, 1.8, 1.5]}, "other_reactions": [{"equation": "iPrOH → OiPr* + H*, by O–H scission, opening one of the face's Si–O bonds", "r²SCAN+rVV10": {"top_eV": 0.63}, "notes_on_the_results": {"doubts": ["At 250 °C its product mostly falls back."]}}]}}, "inhibitor_layers": {"Ru(0001)": {"form": "a layer of C₃H₇O from iPrOH, held by O–Ru bonds (iPrOH → C₃H₇O* + ½ H₂)", "molecules_in_the_cell": 6, "molecules_per_nm2": 3.8, "height_Å": 4.6, "bonds_to_the_face": {"O–Ru": {"for_each_molecule": 3.0, "mean_Å": 2.17}}, "share_of_the_face_hidden_from_above": 0.88, "widest_opening_from_above_Å": 2.4, "widest_opening_with_one_missing_Å": 3.6, "energy_of_adding_the_first_eV": {"r²SCAN+rVV10": -1.24, "rev-vdW-DF2": -1.09, "optB88-vdW": -1.18, "spread": "0.15 eV (12%)"}, "loss_by_heat": {"equation": "C₃H₇O* → C₃H₆O + H*", "doubts": ["Some of these results are doubtful; see the notes after them."], "top_eV": {"r²SCAN+rVV10": 0.93, "rev-vdW-DF2": 0.89, "optB88-vdW": 0.92, "spread": "0.04 eV (4%)"}, "reaction_energy_with_the_by_product_in_the_gas_eV": {"r²SCAN+rVV10": 1.16, "rev-vdW-DF2": 0.92, "optB88-vdW": 1.09, "spread": "0.24 eV (21%)"}, "vibrations": "calculated", "log10_rate_per_molecule_per_second": {"r²SCAN+rVV10": [4.2, 5.9, 7.1], "rev-vdW-DF2": [4.6, 6.3, 7.4], "optB88-vdW": [4.2, 5.9, 7.1], "spread": [0.4, 0.4, 0.3]}, "notes_on_the_results": {"doubts": ["A stretch of its way has no located saddle, and a higher one may lie there.", "The layer is crowded, in that its weakest molecule gains 0.4 eV less than a lone one in r²SCAN+rVV10. Any one molecule's loss can relieve that, so a fast loss may only thin the layer."]}}}, "SiOCH": {"form": "a layer of C₃H₇O from iPrOH, held by O–Si bonds, in place of some of the face's OH (iPrOH + OH* → C₃H₇O* + H₂O)", "doubts": ["Some of these results are doubtful; see the notes after them."], "molecules_in_the_cell": 1, "molecules_per_nm2": 0.7, "height_Å": 2.1, "bonds_to_the_face": {"O–Si": {"for_each_molecule": 1.0, "mean_Å": 1.61}}, "share_of_the_face_hidden_from_above": 0.17, "widest_opening_from_above_Å": 10.9, "face's_protons_left_in_the_cell": {"O–H": 1}, "energy_of_adding_the_first_eV": {"r²SCAN+rVV10": -0.27, "rev-vdW-DF2": -0.27, "optB88-vdW": -0.39, "HSE06-D3(BJ)": -0.32, "ωB97M-V": -0.33, "spread": "0.12 eV (44%)"}, "notes_on_the_results": {"doubts": ["By r²SCAN+rVV10 this form wouldn't be taken up in 100 s at 100 Pa and then stay for a second, between 100 and 300 °C, so the layer may not form.", "The layer that we call full hides 17% of the face, not counting the face's own groups, and has an opening 10.9 Å wide. Molecules in another form might fill that."]}}}, "precursor_on_a_full_layer": {"Ru(0001)": {"note": "These take the layer as given, though r²SCAN+rVV10 doesn't show it to stay at 150 or 250 or 350 °C.", "cell": "1.57 nm², with 166 atoms in the slab and its layer, 2×2 k-points and a cutoff of 540 eV", "doubts": ["Some of these results are doubtful; see the notes after them."], "not_searched": ["No further reaction was searched, since in the learned potential the precursor reacts freely with the face itself."], "whole_molecule": {"held_by": "bonding of its O to the face's Ru and bonding of its Ru to the face's Ru", "shortest_distances_Å": {"its O to the face's Ru": 1.93}, "height_of_its_Ru_above_the_undisturbed_layer's_highest_heavy_atom_Å": -1.2, "bader_charge_of_the_bound_molecule_e": -1.71, "binding_energy_eV": {"r²SCAN+rVV10": -4.68, "rev-vdW-DF2": -4.04, "optB88-vdW": -4.17, "spread": "0.64 eV (14%)"}, "vibrations": "estimated", "desorption": {"log10_prefactor_per_second_at_250_C": 17.2, "log10_rate_constant_per_second": {"r²SCAN+rVV10": [-38.0, -27.4, -20.3], "rev-vdW-DF2": [-30.3, -21.2, -15.1], "optB88-vdW": [-31.9, -22.5, -16.1], "spread": [7.7, 6.2, 5.2]}}}, "fastest_reaction_by_r²SCAN+rVV10_at_250_C": {"equation": "RuO₄ → RuO₃* + O*", "doubts": ["Some of these results are doubtful; see the notes after them."], "sort": "scission of its Ru–O bond", "reaction_energy_eV": {"r²SCAN+rVV10": -5.62, "rev-vdW-DF2": -4.89, "optB88-vdW": -4.99, "spread": "0.73 eV (13%)"}, "vibrations": "from the clean face and estimated", "notes_on_the_results": {"doubts": ["No barrier was found on the path to its product, so its rate is an upper limit.", "That nothing hinders its way from the gas is the learned potential's finding alone.", "The search moved inhibitors by up to 1.5 Å across the face, and the energies include that. No barrier to those moves was calculated, so the layer may block more than this shows."]}}, "log10_rate_of_the_fastest_reaction_per_site_per_second": {"r²SCAN+rVV10": [4.3, 4.3, 4.2], "rev-vdW-DF2": [4.3, 4.3, 4.2], "optB88-vdW": [4.3, 4.3, 4.2], "spread": [0.0, 0.0, 0.0]}, "other_reactions": [{"equation": "RuO₄ → its products* (Ru–O parted)", "doubts": ["Some of these results are doubtful; see the notes after them."], "r²SCAN+rVV10": {"reaction_energy_eV": -5.0}, "notes_on_the_results": {"doubts": ["No barrier was found.", "That nothing hinders its way from the gas is the learned potential's finding alone."]}}], "notes_on_the_results": {"doubts": ["The search moved inhibitors by up to 1.5 Å across the face, and the energies include that. No barrier to those moves was calculated, so the layer may block more than this shows."]}}, "SiOCH": "It wasn't calculated, since this layer isn't shown to stay at any of these temperatures, by any of the methods."}, "precursor_on_a_layer_with_one_molecule_missing": {"Ru(0001)": {"note": "These take the layer as given, though r²SCAN+rVV10 doesn't show it to stay at 150 or 250 or 350 °C.", "cell": "1.57 nm², with 155 atoms in the slab and its layer, 2×2 k-points and a cutoff of 540 eV", "not_searched": ["No further reaction was searched, since in the learned potential the precursor reacts freely with the face itself."], "whole_molecule": {"held_by": "bonding of its O to the face's Ru and bonding of its Ru to the face's Ru", "shortest_distances_Å": {"its O to the face's Ru": 1.94}, "height_of_its_Ru_above_the_undisturbed_layer's_highest_heavy_atom_Å": -0.9, "bader_charge_of_the_bound_molecule_e": -1.51, "binding_energy_eV": {"r²SCAN+rVV10": -4.66, "rev-vdW-DF2": -4.09, "optB88-vdW": -4.25, "spread": "0.57 eV (12%)"}, "vibrations": "estimated", "desorption": {"log10_prefactor_per_second_at_250_C": 17.7, "log10_rate_constant_per_second": {"r²SCAN+rVV10": [-37.6, -27.0, -19.8], "rev-vdW-DF2": [-30.9, -21.5, -15.3], "optB88-vdW": [-32.7, -23.1, -16.5], "spread": [6.7, 5.5, 4.5]}}}, "fastest_reaction_by_r²SCAN+rVV10_at_250_C": {"equation": "RuO₄ → its products* (Ru–O parted)", "doubts": ["Some of these results are doubtful; see the notes after them."], "sort": "the reaction of a pose as DFT relaxed it", "reaction_energy_eV": {"r²SCAN+rVV10": -5.95, "rev-vdW-DF2": -5.21, "optB88-vdW": -5.28, "spread": "0.74 eV (12%)"}, "vibrations": "estimated", "notes_on_the_results": {"doubts": ["No barrier was found on the path to its product, so its rate is an upper limit.", "That nothing hinders its way from the gas is the learned potential's finding alone."]}}, "log10_rate_of_the_fastest_reaction_per_site_per_second": {"r²SCAN+rVV10": [4.3, 4.3, 4.2], "rev-vdW-DF2": [4.3, 4.3, 4.2], "optB88-vdW": [4.3, 4.3, 4.2], "spread": [0.0, 0.0, 0.0]}, "other_reactions": [{"equation": "RuO₄ → RuO₃* + O*", "doubts": ["Some of these results are doubtful; see the notes after them."], "r²SCAN+rVV10": {"top_eV": -5.53, "reaction_energy_eV": -5.58}, "notes_on_the_results": {"doubts": ["Its saddle wasn't followed down to the reactants and the products."]}}]}, "SiOCH": "It wasn't calculated, since this layer isn't shown to stay at any of these temperatures, by any of the methods."}, "comparison": {"about": "These are calculated steps on ideal slabs, and no forecast of whether or where a film grows, even where the methods agree. A rule that we built on such steps called 22 of 50 published cases of selective deposition rightly (44%), where always saying “no selectivity” gets 25. What follows comes from the same states as the rates above. The precursor's uptake is how often an empty site gains it for at least a second. Where the bound molecule stays that long, every collision is assumed to count, less any that a calculated saddle before that state turns back. Otherwise it's the collisions times the chance of its likeliest reaction that leaves its central atom there. It has a range where a product can fall back or carry that atom off, or where the whole molecule, if it ignored its neighbours, would fill most sites but leaves within a second, as the further step that uses that state up takes a second or no time. Where r²SCAN+rVV10 has a by-product leave within that second, its calculated exit is the further step, and gives no range. By our own criterion the inhibitor stays where a lone molecule takes the layer's form within 100 s at 100 Pa, and then can't return to the gas within a second. A form that loses an H to a metal, or an acidic one to a bare metallic nitride's N or a metal's adsorbed O (whose hop to the metal is assumed), stays instead unless it's over 0.2 eV uphill in free energy, with that H adsorbed or gone as H₂ at 0.1 Pa, and always where we lack the H's energy. The layer is then taken to be complete, unless heat removes one of its molecules, or takes one over the top of a scission on a metal (other than a β hydrogen's), within a second, which may only thin it, and the precursor then has no rate. Nor has it where a form that wouldn't last crosses such a top, or loses one of two fragments other than H, sooner than it returns to the gas. Otherwise, where no form stays the surface is taken to be clean, though a few molecules may still break there, and where only another form does, whose layer wasn't calculated, the precursor has no rate. A layer is full by our own cut-off on what a further molecule gains, and a missing molecule's site is as it was before the inhibitor came. Further bonds, cross-links and reactions of a molecule's leftover ligands are left out, and only a few sorts of loss were searched. A form that has given off a by-product is assumed not to return, though on a hydroxylated oxide it might, by taking a neighbouring OH's proton.", "the_inhibitor's_fate": {"Ru(0001)": {"r²SCAN+rVV10": ["thins or decomposes", "thins or decomposes", "thins or decomposes"], "rev-vdW-DF2": ["thins or decomposes", "thins or decomposes", "thins or decomposes"], "optB88-vdW": ["thins or decomposes", "thins or decomposes", "thins or decomposes"]}, "SiOCH": {"r²SCAN+rVV10": ["reacts too slowly to stay", "reacts too slowly to stay", "reacts too slowly to stay"], "rev-vdW-DF2": ["reacts too slowly to stay", "reacts too slowly to stay", "reacts too slowly to stay"], "optB88-vdW": ["reacts too slowly to stay", "reacts too slowly to stay", "reacts too slowly to stay"], "HSE06-D3(BJ)": ["reacts too slowly to stay", "reacts too slowly to stay", "reacts too slowly to stay"], "ωB97M-V": ["reacts too slowly to stay", "reacts too slowly to stay", "reacts too slowly to stay"]}}, "log10_of_the_precursor's_uptake_on_Ru(0001)_over_that_on_SiOCH": {"without the inhibitor": {"r²SCAN+rVV10": [13.2, 11.5, 10.2], "rev-vdW-DF2": [13.8, 11.9, 10.6], "optB88-vdW": [12.0, 10.5, 9.5], "spread": [1.8, 1.4, 1.1]}}, "at_250_C": {"the inhibitor": "By r²SCAN+rVV10, on Ru(0001) the inhibitor thins or decomposes, and on SiOCH it reacts too slowly to stay. On Ru(0001) heat removes a better-held molecule of the layer in very roughly 10^-6 s (C₃H₇O* → C₃H₆O + H*, +1.2 eV). What that leaves can differ from the calculated gap.", "without the inhibitor": "By r²SCAN+rVV10, on Ru(0001) the precursor binds by 4.8 eV and stays, and is assumed to be taken up at every collision, which is an upper limit, as any barrier on its way in is left out. On SiOCH the precursor is taken up by reacting (C–H* + RuO₄ → C–(RuO₄·H)*), at about 10^-7 s⁻¹. On SiOCH a reaction whose path wasn't found could be faster. Its calculated uptake is at least tenfold faster on Ru(0001) by all 3 methods."}}, "run_times": {"about": "Measured hours of all the calculations that this pair draws on, most of which other records share. A card is a GPU.", "programs": ["dft", "dft", "PET-MAD-S 1.6.0", "simple-dftd3 1.7"], "r²SCAN+rVV10": {"core_hours": 1310.19}, "rev-vdW-DF2": {"core_hours": 250.9}, "optB88-vdW": {"core_hours": 201.61}, "HSE06-D3(BJ)": {"core_hours": 3.91, "card_hours": 0.09}, "ωB97M-V": {"core_hours": 9.38, "card_hours": 0.18}, "searches, and other runs": {"core_hours": 549.37, "card_hours": 0.17}}}